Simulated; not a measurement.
{"formula": "Zr3Pd4Bi2Sb2", "space_group": "I-42m", "property": "Seebeck coefficient against doping and temperature", "of": {"carriers": "electrons"}, "method": {"name": "Boltzmann equation at a constant relaxation time, on HSE06's bands with spin–orbit coupling, as our own script fitted them to its levels and r²SCAN's", "program": "The DFT code and BoltzTraP2 26.3.1", "known_error": "In our tests on 16 doped crystals with gaps under 1 eV in r²SCAN, it missed 66 measured coefficients by 20 μV/K in the median, and nine in ten by under 70."}, "notes": ["BoltzTraP2 interpolated the bands from 181 k-points that symmetry leaves distinct, and misses further points near the edges by about 3 meV.", "In an intermetallic compound of a transition metal, HSE06 can make the gap far too wide.", "Each mass is that of one parabolic band with as many electrons and the same conductivity or Seebeck coefficient. Those are of the electrons alone, and count the undoped crystal's own among them.", "The values without an axis are for grains of all orientations side by side.", "While one sign of carrier conducts, the coefficient depends on how the relaxation time changes with energy, and not on its length. The second set of values has scattering in proportion to the density of states, which in doped crystals missed measurements by more, nearly always falling short, and sometimes had the wrong sign.", "Doping only moves the Fermi level in the static crystal's bands, which is crude at 10²¹ per cm³. Phonon drag and polarons are left out, and whether the crystal can be so doped or so heated isn't calculated."], "caution": "Some of these results are doubtful; see the notes after them.", "structure": {"cell": {"a": 6.44, "c": 12.498}, "sites": [["Zr", "2a", 0, 0, 0], ["Zr", "4d", 0, 0.5, 0.25], ["Pd", "8i", 0.2362, 0.2362, 0.1255], ["Bi", "4e", 0, 0, 0.2669], ["Sb", "4c", 0, 0.5, 0]], "relaxed_in": "r²SCAN", "starting_structure": "a calculated one from the Open Quantum Materials Database"}, "values": {"net_doping_per_cm3": [1e+18, 1e+19, 1e+20, 1e+21], "seebeck_coefficient_microvolt_per_K": {"300 K": [-452, -268, -147, -52], "600 K": [-612, -420, -242, -98], "900 K": [-292, -475, -301, -132]}, "seebeck_coefficient_with_scattering_by_density_of_states_microvolt_per_K": {"300 K": [-347, -161, -53, -20], "600 K": [-481, -289, -132, -46], "900 K": [-352, -366, -195, -70]}, "seebeck_coefficient_by_axis_microvolt_per_K": {"a": {"300 K": [-434, -251, -143, -58], "600 K": [-609, -418, -247, -108], "900 K": [-244, -481, -312, -145]}, "c": {"300 K": [-478, -292, -151, -45], "600 K": [-616, -421, -236, -84], "900 K": [-360, -468, -287, -113]}}, "conductivity_over_relaxation_time_1e18_per_ohm_m_s": {"300 K": [0.045, 0.43, 3.9, 40], "600 K": [0.041, 0.4, 4.0, 38], "900 K": [0.098, 0.4, 3.8, 36]}, "conductivity_over_relaxation_time_by_axis_1e18_per_ohm_m_s": {"a": {"300 K": [0.04, 0.38, 3.0, 33], "600 K": [0.033, 0.33, 3.2, 33], "900 K": [0.086, 0.33, 3.2, 32]}, "c": {"300 K": [0.054, 0.54, 5.7, 52], "600 K": [0.056, 0.55, 5.6, 48], "900 K": [0.12, 0.53, 5.1, 44]}}, "undoped_seebeck_coefficient_microvolt_per_K": {"600 K": -101, "900 K": -103}, "undoped_seebeck_coefficient_with_scattering_by_density_of_states_microvolt_per_K": {"600 K": -384, "900 K": -250}, "undoped_seebeck_coefficient_by_axis_microvolt_per_K": {"a": {"600 K": -5, "900 K": -40}, "c": {"600 K": -243, "900 K": -200}}, "undoped_conductivity_over_relaxation_time_1e18_per_ohm_m_s": {"600 K": 0.0032, "900 K": 0.087}, "undoped_conductivity_over_relaxation_time_by_axis_1e18_per_ohm_m_s": {"a": {"600 K": 0.0028, "900 K": 0.079}, "c": {"600 K": 0.0038, "900 K": 0.1}}, "undoped_carriers_of_each_sign_per_cm3": {"600 K": 4.4e+16, "900 K": 1.3e+18}, "fermi_level_above_the_conduction_band_bottom_eV": {"300 K": [-0.06, 0.0, 0.09, 0.28], "600 K": [-0.21, -0.08, 0.05, 0.27], "900 K": [-0.33, -0.2, -0.01, 0.24]}, "conductivity_mass_in_electron_masses": {"300 K": [0.63, 0.65, 0.71, 0.71], "600 K": [0.7, 0.7, 0.71, 0.74], "900 K": [0.73, 0.73, 0.74, 0.79]}, "seebeck_mass_in_electron_masses": {"300 K": [0.72, 0.79, 1.3, 1.8], "600 K": [1.3, 1.3, 1.5, 1.7], "900 K": [1.5, 1.5, 1.6, 1.7]}, "highest_power_factor_over_relaxation_time_1e10_W_per_m_K2_s": {"300 K": 12, "600 K": 37, "900 K": 63}, "doping_at_that_power_factor_per_cm3": {"300 K": 4e+20, "600 K": 7e+20, "900 K": 9e+20}, "seebeck_coefficient_at_that_power_factor_microvolt_per_K": {"300 K": -92, "600 K": -116, "900 K": -142}, "with_a_coefficient_of_at_least_100_microvolt_per_K": {"highest_power_factor_over_relaxation_time_1e10_W_per_m_K2_s": {"300 K": 12}, "doping_at_that_power_factor_per_cm3": {"300 K": 3e+20}, "seebeck_coefficient_at_that_power_factor_microvolt_per_K": {"300 K": -101}}, "gap_of_these_bands_eV": 0.78}, "ground_state": {"method": "r²SCAN", "program": "dft", "energy_above_hull_meV_per_atom": 10, "magnetic_order": "none"}, "notes_on_the_results": {"notes": ["The bands are r²SCAN's, corrected by a fit to HSE06's own levels at 35 k-points. Near the edges the fit misses a point that is left out of it by about 5 meV, on average.", "The bands have a gap of 0.78 eV, against a gap of 0.67 eV in r²SCAN with spin–orbit coupling. HSE06 was made self-consistent on a thin k-mesh, which can widen a narrow gap by about 0.05 eV.", "Within 0.3 eV of their bottom, the conduction bands have minima at the zone-boundary point k = (0, 0, 1) (one valley), at the zone-boundary point k = (0, 0, 1) (one valley, 0.10 eV higher), at the zone-boundary point k = (0, 0, 1) (one valley, in one spin–orbit branch, 0.15 eV higher) and at a point near k = (0.14, 0.14, 0) (4 valleys, in one spin–orbit branch, 0.30 eV higher). Here k is in the reciprocal axes of the conventional cell. Valleys with a barrier of under 15 meV between them count as one. Where the coupling parts the spins, a valley that is named for a point may lie beside it.", "The undoped crystal's own electrons and holes change the coefficient by 10 μV/K or more up to 10¹⁹ per cm³ at 900 K, and the second set's often at heavier doping and lower temperature too. Those values hang on the gap, and on giving electrons and holes the same relaxation time.", "The undoped values hang on the gap, and the coefficient above all on the assumption that electrons and holes have the same relaxation time. At 600 K they hold only for a perfect crystal, since a real one's defects can outnumber so few carriers. At 300 K the gap is too wide for the sums to give them.", "The highest power factor is sought among the dopings of 10¹⁷ to 10²¹ per cm³ that give the coefficient the carriers' own sign, and leave the Fermi level within 0.5 eV of the gap. At 300 K its coefficient is under 100 μV/K in size, so the carriers' own conduction of heat would leave a poor thermoelectric.", "The remaining notes are on the crystal's structure and ground state.", "Without spin–orbit coupling, a narrow gap in r²SCAN of a compound of Sb, Te, Hg or Tl can be too wide as well as too narrow."]}, "run_times": {"this_property": ["r²SCAN+SOC single point with band energies, 7 runs (11 atoms, 75 k-points): from 14 s (bands at 5 k-points) to 60 s (bands at 54 k-points) on 16 vCPUs (Intel Xeon), summing to 4.8 min.", "Gaussian-process model of a hybrid's correction to the bands, 3 runs: 1 to 2 s each on 4 vCPUs (AMD EPYC), summing to 5 s.", "HSE06+SOC single point with band energies, 3 runs (11 atoms, 16 k-points, light settings): from 5.2 min to 6.2 min (both of those: bands at 9 k-points) on 16 vCPUs (Intel Xeon), summing to 17 min.", "BoltzTraP2, band interpolation and Boltzmann transport (11 atoms, 20 bands, 181 irreducible k-points): 5 s on 4 vCPUs (AMD EPYC).", "BoltzTraP2, band interpolation and search for valleys (11 atoms, 20 bands, 181 irreducible k-points): 2 s on 4 vCPUs (AMD EPYC).", "Together these used 5.7 vCPU-hours."]}}